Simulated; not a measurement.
{"formula": "Li2BrCl", "space_group": "P-4m2", "property": "relaxed structure and formation energy", "method": {"name": "r²SCAN", "program": "dft", "known_error": "On oxides and halides in our tests, it missed measured formation enthalpies by 0.07 eV per atom and volumes by 1% on average. Its competing phases and elements may have used any of our builds. Put on one zero, their energies agreed within 0.13 meV per atom in nine of ten, but about one magnetic run in fifty ended in another state."}, "notes": ["A learned potential took the relaxation's first steps, and DFT finished it. No distortion of lower symmetry was looked for, except any that an order of spins or orbitals brings, so the crystal may be unstable against one.", "The hull is built from a list of measured and predicted phases of these elements, in the same method. Most of those were relaxed by a learned potential and then loosely by DFT, which in a few left the potential's cell as it was.", "The formation energy is relative to bcc Li, solid Br₂ and Cl₂ molecules.", "The gap of a halide in r²SCAN is typically 25 to 35% too narrow, by our tests."], "values": {"formation_energy_eV_per_atom": -1.897, "energy_above_hull_meV_per_atom": 10, "cohesive_energy_eV_per_atom": 3.34, "band_gap_eV": 5.86, "gap_is_direct": true, "least_direct_gap_eV": 5.86, "density_g_per_cm3": 2.37, "volume_Å3_per_atom": 22.64, "magnetic_order": "none", "dimensions_of_bonding": 3, "is_polar": false, "nearest_neighbours_Å": {"Li–Cl": 2.39, "Li–Br": 2.51}, "neighbours": {"Li": "2 Cl at 2.39 Å and 2 Br at 2.51 Å [LiCl₂Br₂ tetrahedron, angles 106 to 114°]", "Br": "4 Li at 2.51 Å", "Cl": "4 Li at 2.39 Å"}, "shortest_distances_of_other_pairs_Å": {"Li–Li": 3.85}, "lowest_mixture_of_other_formulas": [{"formula": "LiBr", "space_group": "P6_3mc", "share_of_atoms": 0.5, "formation_energy_eV_per_atom": -1.743, "structure_is_from": "the Materials Project"}, {"formula": "LiCl", "space_group": "Fm-3m", "share_of_atoms": 0.5, "formation_energy_eV_per_atom": -2.071, "structure_is_from": "the Materials Project"}], "energy_above_that_mixture_meV_per_atom": 10}, "structure": {"cell": {"a": 4.012, "c": 5.626}, "sites": [["Li", "2g", 0, 0.5, 0.269], ["Br", "1a", 0, 0, 0], ["Cl", "1c", 0.5, 0.5, 0.5]], "relaxed_in": "r²SCAN", "before_relaxation": {"source": "a calculated one from the Open Quantum Materials Database", "space_group": "P-4m2", "cell": {"a": 3.99, "c": 5.656}, "sites": [["Li", "2g", 0, 0.5, 0.2692], ["Br", "1a", 0, 0, 0], ["Cl", "1c", 0.5, 0.5, 0.5]]}}, "notes_on_the_results": {"notes": ["Through its 2 Br and 2 Cl, Li shares corners with 12 Li (Li–Cl/Br–Li 106 to 114°).", "The LiBr in the mixture lies 7 meV per atom below its usual form, which is in space group Fm-3m (COD 9008664).", "Another structure of this formula, one from OQMD in space group P3m1, lies 2 meV per atom below the crystal, which counts as a tie, and has nearly the same volume.", "No moments survive from a start with parallel spins.", "The band gap is direct, at Γ."]}, "run_times": {"relaxation_and_ground_state": ["The learned potential PET-MAD, first guess at the structure, which DFT may not use (4 atoms): 10 s on 4 vCPUs (AMD EPYC).", "r²SCAN single point, 2 runs (4 atoms): 6 s (96 k-points, spin-polarised) and 7 s (400 k-points) on 4 vCPUs (Intel Xeon).", "r²SCAN relaxation (4 atoms, 96 k-points, 2 steps): 4 s on 4 vCPUs (Intel Xeon).", "r²SCAN single point with band energies, 2 runs (4 atoms, 96 k-points): 5 s (bands at 16 k-points) and 7 s (bands at 72 k-points) on 4 vCPUs (Intel Xeon).", "Together these used 2.6 vCPU-minutes."]}}